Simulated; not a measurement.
{"formula": "HgS", "space_group": "F-43m", "property": "pair of antisites", "of": {"defect": "Hg and S on each other's sites", "charge": 0}, "method": {"name": "r²SCAN+rVV10 supercell, relaxed in a fixed cell", "program": "dft", "known_error": "It wasn't checked against measurement; in our tests larger cells changed it by up to 0.52 eV, and may change it by more where the two atoms aren't neighbours or leave their sites."}, "notes": ["The values leave out spin–orbit coupling.", "The remaining notes are on the crystal's structure and ground state.", "A real form can lie above another if it is made at high pressure or temperature. DFT can also misrank two forms, as r²SCAN puts rutile above anatase, and hcp Co above bcc."], "caution": "The crystal's structure or ground state is in some doubt; see the notes after the results.", "structure": {"cell": {"a": 5.895}, "sites": [["Hg", "4a", 0, 0, 0], ["S", "4c", 0.25, 0.25, 0.25]], "relaxed_in": "r²SCAN+rVV10", "starting_structure": "a measured one from the Crystallography Open Database"}, "values": {"energy_to_exchange_two_nearby_atoms_eV": null}, "ground_state": {"method": "r²SCAN+rVV10", "program": "dft", "energy_above_hull_meV_per_atom": 42, "magnetic_order": "none"}, "notes_on_the_results": {"notes": ["Its energy isn't settled. It seems to shift the Fermi level of so small a supercell, which can make its energy far too high. In a supercell of 54 atoms that repeats every 12.5 Å, the calculation gave 3.96 eV for the exchange of Hg–S (2.55 Å). A lone swap's energy in this crystal may be very different, so nothing here counts as a value. A learned potential (PET-OMat) gave DFT its first guess.", "The remaining notes are on the crystal's structure and ground state.", "The crystal lies 42 meV per atom above another structure of this formula, a measured one (COD 9012082) in space group P3_221.", "The ground state's bands, in r²SCAN+rVV10, touch or overlap only slightly, and that functional can close a real gap."]}, "run_times": {"this_property": ["The learned potential PET-OMat, relaxations of a supercell with an antisite pair (54 atoms, 1 defect position): 37 s on 16 vCPUs (AMD EPYC).", "r²SCAN+rVV10 relaxation in a fixed cell, 2 runs (54 atoms, 16 k-points): 35 s (4 steps) and 48 s (7 steps) on 16 vCPUs (AMD EPYC).", "r²SCAN+rVV10 single point, 2 runs (2 atoms): 5 s (432 k-points) and 8 s (15×15×15 k-mesh) on 4 vCPUs (AMD EPYC).", "r²SCAN+rVV10 single point (54 atoms, 5×5×5 k-mesh): 1.8 min on 16 vCPUs (AMD EPYC).", "Together these used 61 vCPU-minutes.", "Its runs, timed or not, include those on the perfect crystal."]}}